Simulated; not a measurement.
{"formula": "Ba2Ni(PO4)2", "space_group": "P2_1/c", "property": "effective masses", "method": {"name": "r²SCAN+U without spin–orbit coupling or phonons, as the bare bands' conductivity masses, averaged over each edge's carriers at 300 K", "program": "The DFT code and BoltzTraP2 26.3.1"}, "notes": ["A carrier's mass is the harmonic mean over directions.", "The distance to the next band is the least at one k-point, among the states within 0.1 eV of the edge.", "The moments are held in their order, which a real crystal may have lost at 300 K. Another order, even of nearly the same energy, can halve or double a heavy mass.", "Values are capped at 50 mₑ. A heavier mass is only rough, and the interpolation's noise can make it far too light.", "These masses can depend strongly on the U, and with the same U two codes differed by a quarter in one of our tests. Real carriers in such a crystal may hop as small polarons, which are left out.", "The remaining notes are on the crystal's structure and ground state.", "In our tests on oxides of divalent Mn or Ni, the gap in r²SCAN with a U was mostly too narrow, by up to 1.8 eV.", "r²SCAN+U can choose the wrong magnetic order, or give one to a crystal that really has none."], "caution": "Some of these results are doubtful; see the notes after them.", "structure": {"cell": {"a": 5.325, "b": 8.826, "c": 16.908, "beta": 107.63}, "sites": [["Ba", "4e", 0.029, 0.1536, 0.2699], ["Ba", "4e", 0.1786, 0.7044, 0.981], ["Ni", "4e", 0.4081, 0.0105, 0.1335], ["P", "4e", 0.1902, 0.0851, 0.9214], ["P", "4e", 0.4185, 0.113, 0.6665], ["O", "4e", 0.0946, 0.6349, 0.6265], ["O", "4e", 0.2269, 0.0848, 0.0141], ["O", "4e", 0.2433, 0.0291, 0.5892], ["O", "4e", 0.2407, 0.5711, 0.3873], ["O", "4e", 0.2921, 0.6141, 0.8335], ["O", "4e", 0.3095, 0.2233, 0.1666], ["O", "4e", 0.3874, 0.1939, 0.8999], ["O", "4e", 0.3918, 0.0315, 0.7447]], "relaxed_in": "r²SCAN+U (U = 2.4 eV on Ni)", "starting_structure": "a measured one from the Crystallography Open Database"}, "values": {"electron_mass_mₑ": "over 50", "electron_masses_by_direction_mₑ": {"along b": "over 50", "at 10° from a": "over 50", "at 10° from the normal to the ab plane": "over 50"}, "electron_density_of_states_mass_mₑ": 30, "effective_density_of_conduction_states_at_300_K_per_cm3": 4.1e+21, "distance_to_the_next_conduction_band_of_its_spin_eV": 0.0, "hole_mass_mₑ": 35, "hole_masses_by_direction_mₑ": {"at 15° from c": 24, "along b": 37, "at 15° from the normal to the bc plane": "over 50"}, "hole_density_of_states_mass_mₑ": 16, "effective_density_of_valence_states_at_300_K_per_cm3": 1.5e+21, "distance_to_the_next_valence_band_of_its_spin_eV": 0.0}, "ground_state": {"method": "r²SCAN+U", "program": "dft", "energy_above_hull_meV_per_atom": 19, "magnetic_order": "antiferromagnetic"}, "notes_on_the_results": {"notes": ["Electrons: 490 mₑ along b, 1700 at 10° from a and 4900 at 10° from the normal to the ab plane, with a harmonic mean of 1100. Their density-of-states mass, with all bands and valleys, is 29.9 mₑ. Two bands of one spin meet at the edge.", "Holes: 24.5 mₑ at 15° from c, 37.4 along b and 59 at 15° from the normal to the bc plane, with a harmonic mean of 35.5. Their density-of-states mass, with all bands and valleys, is 15.5 mₑ. At the edge's own wavevector, the next band of its spin lies 0.02 eV lower. Among the states within 0.1 eV of the edge, that vertical distance falls to zero.", "The magnetic cell is twice as large as the crystal's primitive cell. That folds the bands, so the next band can be the same one, brought from another wavevector.", "The interpolation failed our checks on a uniform k-mesh of 36 points, so these masses are from one of 96, with any finer points near the band edges.", "A check of the slopes at some points suggests that the interpolation makes the holes about 9% too heavy."], "on_the_method": {"known_error": "We have no test on magnets or on bands as narrow as its electrons' and holes', whose masses depend strongly on the functional and the U, and whose real carriers often hop as small polarons."}}, "run_times": {"this_property": ["r²SCAN+U single point with band energies, 21 runs (104 atoms, 32 k-points, spin-polarised): from 89 s (bands at 1 k-point) to 10 min (bands at 108 k-points) on 16 vCPUs (AMD EPYC), summing to 2.6 h.", "BoltzTraP2, band interpolation and Boltzmann transport, 2 runs (104 atoms, 74 bands): 7 s (38 irreducible k-points) and 9 s (401 irreducible k-points) on 4 vCPUs (AMD EPYC).", "Together these used 42 vCPU-hours."]}}